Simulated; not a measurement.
{"formula": "LaIrIn3", "space_group": "Pnma", "property": "plasma frequency and Fermi velocity", "method": {"name": "r²SCAN", "program": "The DFT code and BoltzTraP2 26.3.1", "known_error": "In our tests on 28 metals, its plasma frequencies missed the measured ones by 13% in the median and were mostly too high, most of all in the magnets Fe and FeSn, at 1.7 and 2.6 times the measured."}, "notes": ["BoltzTraP2 interpolated the bands from 530 irreducible k-points. The sums over the Fermi surface are at 300 K, without spin–orbit coupling. The plasma frequency is Drude's, unscreened. All electrons are taken to have one mean free path λ, which isn't calculated. Correlations that make electrons heavier are left out."], "values": {"plasma_frequency_eV": 3.0, "rms_fermi_velocity_1e5_m_per_s": 4.75, "resistivity_times_mean_free_path_1e-16_ohm_m2": 27.9, "lowest_plasma_frequency_eV": 2.12, "highest_plasma_frequency_eV": 4.22, "resistivity_times_mean_free_path_along_best_axis_1e-16_ohm_m2": 14.4, "resistivity_times_mean_free_path_along_worst_axis_1e-16_ohm_m2": 53.3}, "structure": {"cell": {"a": 9.13, "b": 4.495, "c": 11.769}, "sites": [["La", "4c", 0.2053, 0.25, 0.0042], ["Ir", "4c", 0.1198, 0.25, 0.3586], ["In", "4c", 0.0538, 0.25, 0.5869], ["In", "4c", 0.3519, 0.25, 0.7116], ["In", "4c", 0.3987, 0.25, 0.2917]], "relaxed_in": "r²SCAN", "starting_structure": "a calculated one from the Alexandria database"}, "ground_state": {"method": "r²SCAN", "program": "dft", "energy_above_hull_meV_per_atom": 37, "magnetic_order": "none"}, "notes_on_the_results": {"notes": ["The plasma frequency is 4.22 eV along b, 2.16 along c and 2.12 along a, with a root mean square of 3.00. On their own k-mesh, these sums have 0.37 states per eV and atom at the Fermi level.", "The resistivity times λ is 14.4 × 10⁻¹⁶ Ω m² along b, 51.5 along c and 53.3 along a, with a harmonic mean of 27.9."]}, "run_times": {"this_property": ["r²SCAN single point with band energies, 7 runs (20 atoms, 108 k-points): from 27 s (bands at 40 k-points) to 2.1 min (bands at 320 k-points) on 16 vCPUs (Intel Xeon), summing to 10 min.", "BoltzTraP2, band interpolation and Boltzmann transport, 4 runs (20 atoms, 12 bands): from 3 s (84 irreducible k-points) to 4 s (530 irreducible k-points) on 4 vCPUs (AMD EPYC), summing to 15 s.", "Together these used 2.8 vCPU-hours."]}}